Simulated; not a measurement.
{"formula": "MgRh3O6", "space_group": "P2/m", "property": "electric field gradients and quadrupole couplings", "method": {"name": "r²SCAN", "program": "dft", "known_error": "In our tests on 74 crystals, none a known magnet or with a U, 83 quadrupole couplings lay typically 10% from the measured ones, but small ones can be far off, and in four salts with nearly degenerate d orbitals Fe's Mössbauer splittings were mostly 1.6 to 3 times too large."}, "notes": ["The gradients are for atoms at rest. Vzz is the tensor's principal value of largest size. A coupling is the size of eQVzz/h, for the isotope's tabulated quadrupole moment Q (Stone, IAEA, INDC(NDS)-0833, 2021). A site's number counts its element's sites in the structure's order.", "The gradients are those of the magnetic state, whose order, uneven filling of the orbitals or slight distortion can give a site a gradient or an asymmetry that the structure's symmetry forbids. Where it makes a site's atoms differ, the largest is given. An NQR line leaves out the hyperfine field of that order, which would split it.", "The remaining notes are on the crystal's structure and ground state.", "Without a U, r²SCAN can turn an insulating oxide or halide with moments into a metal.", "r²SCAN can give a metal moments that are too large, or that the real one lacks, and can choose the wrong order."], "caution": "Some of these results are doubtful; see the notes after them.", "structure": {"cell": {"a": 6.056, "b": 3.074, "c": 6.189, "beta": 109.08}, "sites": [["Mg", "1a", 0, 0, 0], ["Rh", "1e", 0.5, 0.5, 0], ["Rh", "1f", 0, 0.5, 0.5], ["Rh", "1g", 0.5, 0, 0.5], ["O", "2m", 0.1846, 0, 0.4711], ["O", "2m", 0.4154, 0, 0.1674], ["O", "2n", 0.1404, 0.5, 0.8455]], "relaxed_in": "r²SCAN", "starting_structure": "a calculated one from the Alexandria database"}, "values": {"sites": {"Mg": {"Vzz_1e21_V_per_m2": 3.22, "asymmetry": 0.12, "Vzz_axis": "at 85° to its shortest bond (to O)", "isotope": "25Mg", "quadrupole_coupling_size_MHz": 15.5, "highest_NQR_line_MHz": 4.63}, "Rh1": {"Vzz_1e21_V_per_m2": -5.73, "asymmetry": 0.56}, "Rh2": {"Vzz_1e21_V_per_m2": 5.54, "asymmetry": 0.87}, "Rh3": {"Vzz_1e21_V_per_m2": 4.0, "asymmetry": 0.01}, "O1": {"Vzz_1e21_V_per_m2": -4.48, "asymmetry": 0.1, "isotope": "17O", "quadrupole_coupling_size_MHz": 2.77, "highest_NQR_line_MHz": 0.83}, "O2": {"Vzz_1e21_V_per_m2": -6.7, "asymmetry": 0.24, "isotope": "17O", "quadrupole_coupling_size_MHz": 4.15, "highest_NQR_line_MHz": 1.23}, "O3": {"Vzz_1e21_V_per_m2": -8.11, "asymmetry": 0.87, "isotope": "17O", "quadrupole_coupling_size_MHz": 5.02, "highest_NQR_line_MHz": 1.36}}}, "ground_state": {"method": "r²SCAN", "program": "dft", "energy_above_hull_meV_per_atom": 73, "magnetic_order": "ferrimagnetic"}, "notes_on_the_results": {"notes": ["At Rh1, Rh2, Rh3, O1, O2 and O3, a coarser mesh of k-points may change the gradient by up to a quarter, or by 0.04 × 10²¹ V/m² where it is small.", "Where the asymmetry is near 1, Vzz's sign and axis say little."]}, "run_times": {"this_property": ["r²SCAN single point with electric field gradients, 2 runs (10 atoms, spin-polarised): 78 s (1,782 k-points) and 2.0 min (3,640 k-points) on 16 vCPUs (AMD EPYC)."]}}